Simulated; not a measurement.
{"formula": "NiPtCu", "space_group": "P4/nmm", "property": "Bader charges", "method": {"name": "r²SCAN, with Bader's analysis of the density", "program": "our DFT code", "known_error": "In our tests on over 100 crystals, our DFT code's and VASP's mean charges of an element differed by 0.01 e in the median, and by about 0.3 e at most, in perchlorates, where our DFT code's match a calculation with all the electrons."}, "notes": ["A Bader charge is not an oxidation state: in a salt it's usually smaller, and in an alloy it also counts how the atoms share the space.", "Our own script averages the atoms' charges, and gives any maximum of the density on a bond between two like atoms of a non-metal or metalloid to those atoms.", "Electrons between the atoms, as in an electride, count as an atom's unless the density has a maximum there.", "The values leave out spin–orbit coupling.", "The remaining notes are on the crystal's structure and ground state.", "r²SCAN can give a metal moments that are too large, or that the real one lacks, and can choose the wrong order."], "caution": "The crystal's structure or ground state is in some doubt; see the notes after the results.", "values": {"mean_charges_e": {"Ni": 0.23, "Pt": -0.43, "Cu": 0.2}, "mean_basin_volumes_Å3": {"Ni": 10.3, "Pt": 16.4, "Cu": 10.8}}, "structure": {"origin_choice": 2, "cell": {"a": 2.712, "c": 10.23}, "sites": [["Ni", "2c", 0.25, 0.25, 0.0725], ["Pt", "2c", 0.25, 0.25, 0.7548], ["Cu", "2c", 0.25, 0.25, 0.4223]], "relaxed_in": "r²SCAN", "starting_structure": "a calculated one from the Alexandria database"}, "ground_state": {"method": "r²SCAN", "program": "our DFT code", "energy_above_hull_meV_per_atom": 44, "magnetic_order": "ferromagnetic", "kind_of_order_is_decided_in_this_method": false}, "notes_on_the_results": {"notes": ["The remaining notes are on the crystal's structure and ground state.", "The magnetic order is undecided, since the lowest states are too close to rank with confidence."]}, "run_times": {"this_property": ["Our DFT code, r²SCAN single point with Bader charges (6 atoms, 1,296 k-points, spin-polarised): 67 s on 4 vCPUs (AMD EPYC)."]}}